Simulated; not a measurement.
{"formula": "Ni3OF5", "space_group": "Pmn2_1", "property": "band gap and magnetic moments under pressure", "method": {"name": "r²SCAN+U (U = 2.4 eV on Ni), from cells of slightly less and more volume with the shape and atoms relaxed, at 0 K", "program": "dft", "known_error": "In our tests of r²SCAN on nine mostly stiff crystals without moments, the gap's dE/d ln V was on average 1.0 eV from the measured one and its dE/dP 7 meV per GPa, though a soft crystal's error per GPa can be many times that, and those tests say nothing of a magnet's slopes."}, "notes": ["The remaining notes are on the crystal's structure and ground state.", "In our tests on five chlorides and bromides, the gap in r²SCAN with a U was up to 1.5 eV too narrow. We have tested no fluoride, whose gap may be several eV too narrow.", "r²SCAN+U can choose the wrong magnetic order, or give one to a crystal that really has none."], "caution": "The crystal's structure or ground state is in some doubt; see the notes after the results.", "structure": {"cell": {"a": 9.191, "b": 4.644, "c": 4.648}, "sites": [["Ni", "2a", 0, 0.2329, 0], ["Ni", "4b", 0.162, 0.7521, 0.4792], ["O", "2a", 0, 0.9396, 0.2923], ["F", "2a", 0, 0.5389, 0.6892], ["F", "4b", 0.1674, 0.0483, 0.7908], ["F", "4b", 0.1692, 0.4421, 0.1808]], "relaxed_in": "r²SCAN+U (U = 2.4 eV on Ni)", "starting_structure": "a calculated one from the Alexandria database"}, "values": {"gap_slope_with_pressure_meV_per_GPa": -36.0, "gap_slope_with_log_volume_eV": 4.34, "least_direct_gap_slope_with_log_volume_eV": 4.15, "log_moment_slope_with_log_volume": 0.05, "hydrostatic_bulk_modulus_GPa": 121}, "ground_state": {"method": "r²SCAN+U", "program": "dft", "energy_above_hull_meV_per_atom": 67, "band_gap_eV": 1.3, "magnetic_order": "antiferromagnetic"}, "notes_on_the_results": {"notes": ["With 2% less and more volume (steps of 0.02 in ln V), and the shape and atoms relaxed, in the same magnetic order, the pressure changes by +2.53 and −2.30 GPa, which is a bulk modulus of 121 GPa. Each 1% of volume changes a by 0.22%, b by 0.39% and c by 0.39%.", "The r²SCAN+U gap changes by −86 meV when squeezed and by +88 meV when stretched, so dE/d ln V is 4.34 eV and dE/dP is −36.0 meV per GPa.", "The least direct gap changes by −82 meV when squeezed and by +84 meV when stretched, so its dE/d ln V is 4.15 eV and its dE/dP is −34.4 meV per GPa.", "The integral of the spin density's size, which is 0.76 μB per atom, changes by −0.11% when squeezed and by +0.10% when stretched, so d ln m/d ln V is 0.05.", "The remaining notes are on the crystal's structure and ground state.", "A non-collinear magnetic order, of which none was calculated, is likely to be lower."]}, "run_times": {"this_property": ["r²SCAN+U relaxation in a fixed cell, 6 runs (36 atoms, 90 k-points, spin-polarised): from 47 s (2 steps) to 1.9 min (5 steps) on 16 vCPUs (AMD EPYC), summing to 8.2 min.", "r²SCAN+U single point with band energies, 3 runs (36 atoms, 90 k-points, spin-polarised): from 65 s (bands at 40 k-points) to 2.1 min (bands at 53 k-points) on 16 vCPUs, summing to 4.5 min.", "Together these used 3.4 vCPU-hours."]}}